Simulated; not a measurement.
{"material": "amorphous SiO₂/largely crystalline HfO₂ with an oxide layer of 50% Sr and 50% V", "family": "dipole layers between amorphous silica and largely crystalline hafnia", "design": {"dopant": "V", "codopant": "Sr", "share": 50}, "added_cations_1e14_per_cm2": {"Sr": 3.63, "V": 3.63}, "method": "Learned potentials made this structure. NEP89 quenched the two films, and PET-MAD relaxed them, and then, with every mass set to 25 u, melted the middle of the stack at 5000 K, held it at 3200 K for 4.5 ps, cooled it to 1400 K in 9 ps and then to 100 K, and relaxed it. r²SCAN at 500 eV (PAW, Γ point, dipole correction) then relaxed it for up to 12 steps, towards 0.12 eV/Å. Atoms tagged 0 stayed where the potentials put them, and those tagged 2 moved as one body. The undoped stacks' and crystalline oxides' values were calculated beforehand in the DFT code, with the same PAW files. A threshold shift is the vacuum step of a blank, which is the same stack with a layer of HfO₂, less this stack's.", "check_against_measurements": "This method missed its check: for six elements, differences between mean shifts were 0.32 V off, where 0.25 was allowed and predicting no change gives 0.44. That supports a large change's direction, and not its size. The other quantities are unchecked. Measured with Sr alone, in other stacks: the most negative of five caps of unknown dose (Kirsch et al., Applied Physics Letters, 2008), whose shifts were 0.25 to 0.6 V in size (Sivasubramani et al., VLSI Symposium 2007). No measured shift was compared for V.", "limits": "There is no silicon channel, gate metal or fixed charge, and the layer was put at the interface by hand. The potentials have no explicit long-range electrostatics. PET-MAD's energies favour large dipoles more than r²SCAN's do, so it probably exaggerates differences between layers. The slab's free faces can set its gap. The melt's height is fixed by an assumed volume for each oxide, which the added thickness mostly repeats.", "note": "This is one small glass. Its step scatters from glass to glass by 0.6 to 1.2 V, depending on the layer, so only the mean of many is a prediction. A state's shares are as the DFT code divides it among the atoms, and another division would give other shares.", "zero_of_the_shifts": "The blank only adds HfO₂ to HfO₂, which should shift nothing, yet its vacuum step lies 0.26 ± 0.05 V from that of the stack with no layer, for an unknown cause. So the zero of these shifts is unsure by about that much, and those from the blank were mostly more negative than the measured ones.", "threshold_shift_of_all_cells_V": {"mean": -0.648, "standard_error": 0.08, "cells": 126, "mean_from_the_stack_with_no_layer": -0.387}, "r2SCAN": {"vacuum_step_hafnia_less_silica_eV": -1.467, "slab_gap_eV": 2.005, "highest_filled_state_shares": {"O": 0.95, "Si": 0.03, "Hf": 0.0, "Sr": 0.01, "V": 0.0}, "lowest_empty_state_shares": {"O": 0.27, "Si": 0.0, "Hf": 0.02, "Sr": 0.0, "V": 0.71}, "threshold_shift_V": 0.177, "largest_force_left_eV_per_angstrom": 0.116, "dopants": {"Sr": {"effective_coordination_number": 5.0, "oxygen_bond_angstrom": 2.591, "share_of_its_oxygens_on_Si": 0.5, "share_of_its_oxygens_on_Hf": 0.45}, "V": {"effective_coordination_number": 3.97, "oxygen_bond_angstrom": 1.729, "share_of_its_oxygens_on_Si": 0.47, "share_of_its_oxygens_on_Hf": 0.35}}, "Si_O_Si_bridges": 42, "oxygens_on_one_Si": 13, "O_O_bonds": 0}, "structure_from_the_learned_potentials": {"cell_angstrom": [10.5, 10.5, 30.0], "elements": "O Si O Si O O O Si Si Si Si O O O O O O O Si O O O O O O O O Si Si O O O Si Si Si Si O O O O O Si O Si Si O O Si O O O Si Si Si O O Si O O O O O O O O O O Si Si O O Si O O O Hf Hf O O O O Hf Hf O O Hf O O O Hf Hf O Hf O O O O O O Hf Hf Hf O Hf Hf O O O O O O O O O Hf Hf Hf O O O O Hf Hf O O O Hf O O Hf O Hf Hf O Hf O O O O Hf O O O O O Sr O Sr Sr V O V O O O O V O Sr O V O O O O O", "tags": "0001110010001000011100110010001011000011000011100001111111001111101111101221112211222212211111211122221112111111111222212222221111212121221222221111111111111111111111", "positions_angstrom": [[5.39, 8.342, 6.061], [2.246, 3.444, 6.145], [2.34, 6.485, 8.129], [2.143, 5.406, 12.755], [8.933, 5.583, 10.705], [0.731, 8.146, 14.834], [1.194, 2.421, 5.427], [0.856, 8.887, 6.643], [7.62, 4.662, 10.358], [4.861, 2.137, 6.759], [2.404, 6.354, 6.5], [0.125, 1.775, 7.752], [9.442, 1.616, 11.16], [1.341, 10.381, 6.206], [5.27, 7.155, 8.376], [6.27, 3.005, 6.771], [5.158, 4.375, 8.62], [3.644, 5.207, 12.132], [0.131, 0.603, 10.795], [5.738, 6.408, 13.343], [3.773, 2.955, 5.852], [7.704, 4.504, 8.655], [7.482, 0.225, 10.62], [0.343, 1.549, 14.198], [3.962, 6.274, 6.131], [1.108, 8.76, 8.241], [2.543, 8.084, 10.275], [6.443, 4.4, 7.624], [5.823, 9.786, 6.674], [7.312, 9.922, 6.086], [3.354, 7.637, 15.108], [1.628, 7.661, 5.905], [5.286, 5.231, 12.402], [3.576, 1.455, 11.52], [0.986, 2.712, 8.732], [5.941, 8.342, 9.232], [6.418, 5.698, 6.632], [5.719, 9.681, 8.303], [9.925, 9.711, 10.284], [1.851, 7.005, 12.873], [4.353, 1.982, 8.31], [0.433, 1.247, 6.249], [5.031, 0.62, 6.201], [8.786, 10.09, 6.638], [7.748, 1.81, 11.134], [5.12, 8.529, 10.615], [3.601, 8.815, 12.672], [1.553, 7.498, 9.142], [9.752, 8.802, 6.375], [9.444, 0.815, 5.786], [1.853, 4.984, 5.81], [1.542, 0.744, 13.382], [10.479, 5.194, 10.385], [3.616, 8.987, 11.067], [7.407, 8.717, 16.164], [0.863, 0.002, 12.121], [6.859, 9.532, 17.447], [6.386, 2.364, 10.096], [0.121, 3.906, 9.379], [8.699, 10.322, 8.254], [7.546, 8.325, 9.576], [6.197, 5.214, 10.997], [2.485, 1.862, 12.669], [0.425, 6.612, 9.795], [3.868, 2.785, 10.642], [2.088, 3.343, 7.744], [0.872, 4.863, 11.748], [8.391, 9.739, 9.718], [4.998, 2.918, 9.464], [8.071, 3.455, 11.341], [3.368, 0.069, 10.709], [5.295, 6.881, 6.774], [9.144, 0.638, 20.314], [7.712, 0.597, 24.569], [7.384, 9.347, 22.755], [2.931, 5.898, 20.463], [5.595, 7.631, 19.241], [0.031, 4.522, 17.067], [10.152, 0.602, 24.518], [4.855, 9.353, 22.559], [1.498, 7.482, 20.96], [0.277, 3.976, 19.163], [1.021, 4.097, 23.044], [2.461, 4.095, 24.571], [4.902, 7.601, 24.517], [8.857, 5.847, 24.144], [6.991, 5.916, 18.816], [7.712, 4.097, 24.573], [2.134, 2.347, 22.756], [7.932, 2.192, 20.59], [8.912, 5.605, 17.126], [8.85, 9.868, 14.18], [5.45, 4.254, 19.014], [3.939, 7.923, 20.33], [2.462, 0.596, 24.57], [7.452, 9.001, 18.881], [6.665, 4.223, 20.918], [1.484, 0.65, 21.029], [7.384, 2.348, 22.757], [3.606, 5.846, 24.145], [3.607, 9.345, 24.144], [6.271, 4.098, 23.046], [1.65, 5.828, 18.901], [8.128, 5.769, 20.586], [8.196, 9.509, 20.728], [2.134, 9.347, 22.756], [1.418, 4.169, 20.92], [1.734, 2.644, 18.81], [5.297, 9.052, 17.725], [4.396, 6.028, 18.85], [9.578, 5.726, 19.116], [3.922, 3.992, 20.335], [8.507, 1.921, 15.599], [4.456, 3.53, 17.515], [2.677, 2.268, 20.477], [1.02, 0.597, 23.045], [8.858, 2.347, 24.146], [10.152, 4.102, 24.515], [10.106, 2.354, 22.56], [6.69, 7.515, 20.944], [7.712, 7.597, 24.57], [1.022, 7.597, 23.042], [8.857, 9.347, 24.145], [2.461, 7.595, 24.568], [10.106, 9.356, 22.559], [10.105, 5.856, 22.559], [2.598, 9.542, 20.412], [9.25, 7.752, 20.486], [6.712, 0.529, 21.011], [9.402, 8.251, 15.559], [2.134, 5.845, 22.756], [0.315, 7.498, 19.228], [6.271, 7.597, 23.044], [3.678, 0.65, 19.727], [6.271, 0.596, 23.044], [10.034, 10.262, 16.365], [7.384, 5.846, 22.758], [10.153, 7.602, 24.515], [6.957, 0.638, 17.286], [3.607, 2.346, 24.146], [4.856, 2.352, 22.562], [4.902, 4.101, 24.517], [4.902, 0.598, 24.516], [4.855, 5.855, 22.561], [6.784, 2.555, 18.908], [9.957, 3.95, 13.755], [7.384, 1.624, 12.82], [4.387, 1.123, 17.364], [2.642, 5.062, 16.515], [7.883, 2.343, 17.386], [7.618, 3.956, 16.883], [9.523, 0.636, 15.072], [4.878, 1.068, 12.448], [9.805, 7.55, 17.397], [1.21, 1.567, 9.945], [5.56, 1.548, 15.005], [5.844, 2.074, 13.475], [9.155, 3.834, 20.488], [5.661, 8.545, 13.994], [2.256, 10.192, 14.355], [2.29, 8.282, 14.041], [1.474, 9.091, 18.903], [8.914, 6.303, 15.26], [1.807, 4.693, 14.163], [9.28, 2.4, 18.244], [5.521, 3.755, 13.184]]}, "structure_after_r2SCAN": {"cell_angstrom": [10.5, 10.5, 30.0], "elements": "O Si O Si O O O Si Si Si Si O O O O O O O Si O O O O O O O O Si Si O O O Si Si Si Si O O O O O Si O Si Si O O Si O O O Si Si Si O O Si O O O O O O O O O O Si Si O O Si O O O Hf Hf O O O O Hf Hf O O Hf O O O Hf Hf O Hf O O O O O O Hf Hf Hf O Hf Hf O O O O O O O O O Hf Hf Hf O O O O Hf Hf O O O Hf O O Hf O Hf Hf O Hf O O O O Hf O O O O O Sr O Sr Sr V O V O O O O V O Sr O V O O O O O", "tags": "0001110010001000011100110010001011000011000011100001111111001111101111101221112211222212211111211122221112111111111222212222221111212121221222221111111111111111111111", "positions_angstrom": [[5.39, 8.342, 6.061], [2.246, 3.444, 6.145], [2.34, 6.485, 8.129], [2.204, 5.485, 12.61], [8.958, 5.601, 10.706], [0.616, 8.418, 14.498], [1.194, 2.421, 5.427], [0.856, 8.887, 6.643], [7.651, 4.706, 10.324], [4.861, 2.137, 6.759], [2.404, 6.354, 6.5], [0.125, 1.775, 7.752], [9.413, 1.583, 11.152], [1.341, 10.381, 6.206], [5.27, 7.155, 8.376], [6.27, 3.005, 6.771], [5.158, 4.375, 8.62], [3.684, 5.363, 11.93], [0.126, 0.598, 10.802], [5.734, 6.662, 13.13], [3.773, 2.955, 5.852], [7.704, 4.504, 8.655], [7.459, 0.194, 10.613], [0.329, 1.619, 14.083], [3.962, 6.274, 6.131], [1.108, 8.76, 8.241], [2.549, 8.094, 10.257], [6.443, 4.4, 7.624], [5.823, 9.786, 6.674], [7.312, 9.922, 6.086], [3.105, 7.643, 15.104], [1.628, 7.661, 5.905], [5.309, 5.43, 12.258], [3.514, 1.514, 11.423], [0.986, 2.712, 8.732], [5.941, 8.342, 9.232], [6.418, 5.698, 6.632], [5.719, 9.681, 8.303], [9.923, 9.696, 10.296], [1.88, 7.073, 12.779], [4.353, 1.982, 8.31], [0.433, 1.247, 6.249], [5.031, 0.62, 6.201], [8.786, 10.09, 6.638], [7.721, 1.817, 11.075], [5.112, 8.589, 10.613], [3.6, 8.941, 12.626], [1.553, 7.498, 9.142], [9.752, 8.802, 6.375], [9.444, 0.815, 5.786], [1.853, 4.984, 5.81], [1.565, 0.817, 13.349], [10.491, 5.21, 10.357], [3.577, 9.054, 11.018], [7.199, 8.854, 15.564], [0.908, -0.001, 12.11], [6.622, 9.643, 16.854], [6.339, 2.318, 10.078], [0.121, 3.906, 9.379], [8.699, 10.322, 8.254], [7.539, 8.315, 9.606], [6.249, 5.338, 10.885], [2.448, 1.941, 12.577], [0.393, 6.637, 9.753], [3.81, 2.858, 10.575], [2.088, 3.343, 7.744], [0.93, 4.915, 11.667], [8.399, 9.73, 9.713], [4.984, 2.93, 9.448], [8.054, 3.453, 11.243], [3.341, 0.117, 10.609], [5.295, 6.881, 6.774], [8.965, 0.647, 19.709], [7.463, 0.68, 23.936], [7.135, 9.43, 22.122], [2.728, 5.978, 19.865], [5.38, 7.715, 18.597], [-0.344, 4.6, 16.464], [9.904, 0.685, 23.885], [4.606, 9.436, 21.926], [1.284, 7.571, 20.354], [0.02, 4.03, 18.51], [0.772, 4.18, 22.411], [2.212, 4.179, 23.938], [4.653, 7.685, 23.884], [8.609, 5.93, 23.511], [6.847, 6.022, 18.174], [7.463, 4.18, 23.94], [1.886, 2.43, 22.124], [7.82, 2.217, 20.016], [8.557, 5.758, 16.635], [8.743, 9.959, 13.682], [5.265, 4.271, 18.473], [3.716, 7.986, 19.678], [2.213, 0.679, 23.937], [7.203, 9.057, 18.274], [6.423, 4.361, 20.32], [1.254, 0.734, 20.401], [7.135, 2.431, 22.124], [3.357, 5.929, 23.512], [3.358, 9.428, 23.511], [6.022, 4.182, 22.413], [1.461, 5.925, 18.289], [7.937, 5.858, 19.998], [7.957, 9.552, 20.114], [1.885, 9.43, 22.123], [1.161, 4.227, 20.287], [1.522, 2.734, 18.154], [5.06, 9.167, 17.116], [4.23, 6.058, 18.244], [9.407, 5.808, 18.551], [3.683, 4.076, 19.766], [8.376, 2.077, 15.122], [4.263, 3.455, 17.051], [2.438, 2.356, 19.842], [0.772, 0.68, 22.412], [8.609, 2.431, 23.513], [9.904, 4.185, 23.882], [9.858, 2.437, 21.927], [6.45, 7.606, 20.318], [7.464, 7.68, 23.937], [0.773, 7.68, 22.409], [8.608, 9.43, 23.512], [2.213, 7.679, 23.936], [9.857, 9.439, 21.926], [9.856, 5.939, 21.926], [2.379, 9.622, 19.807], [9.037, 7.822, 19.891], [6.522, 0.613, 20.394], [9.223, 8.356, 15.06], [1.885, 5.929, 22.123], [0.124, 7.575, 18.628], [6.022, 7.68, 22.412], [3.432, 0.727, 19.111], [6.022, 0.68, 22.411], [9.713, 10.359, 15.984], [7.136, 5.929, 22.125], [9.904, 7.685, 23.882], [6.826, 0.736, 16.763], [3.358, 2.429, 23.513], [4.608, 2.436, 21.929], [4.653, 4.184, 23.884], [4.654, 0.682, 23.884], [4.606, 5.939, 21.928], [6.614, 2.628, 18.412], [10.037, 4.119, 13.888], [7.293, 1.648, 12.722], [3.77, 1.059, 16.656], [2.75, 5.225, 16.2], [7.636, 2.427, 16.88], [7.335, 4.04, 16.36], [9.338, 0.739, 14.658], [4.829, 1.16, 12.336], [9.486, 7.683, 16.907], [1.197, 1.571, 9.949], [5.434, 1.81, 14.825], [5.78, 2.258, 13.308], [8.918, 3.938, 19.899], [6.091, 8.947, 13.12], [2.36, 10.379, 14.378], [2.269, 8.375, 13.935], [1.291, 9.163, 18.278], [8.747, 6.419, 14.75], [1.941, 4.732, 14.0], [9.061, 2.476, 17.732], [5.534, 3.953, 13.033]]}, "run_times": ["melt and quench of 2 cells with the learned potential PET-MAD, 64 runs (166 atoms): 2,007 to 5,670 s each on 4 vCPUs (AMD EPYC, Intel Xeon).", "r²SCAN relaxation, 128 runs (166 atoms): 115 to 1,144 s each on 16 vCPUs (AMD EPYC, Intel Xeon).", "HSE06 single point, 4 runs (166 atoms): 723 to 1,045 s each on 16 vCPUs (AMD EPYC, Intel Xeon)."]}